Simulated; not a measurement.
{"formula": "YPtIn6", "space_group": "P4/mmm", "property": "optical response and colour of a metal", "method": {"name": "r²SCAN", "program": "dft", "known_error": "In our tests on 21 metals, its reflectance near 633 nm missed the measured one by 4 percentage points in the median, but by 19 to 28 in copper, TiN and AuAl₂, and in an earlier test by 38 in VN."}, "notes": ["The spectrum is that of independent particles, without local fields or spin–orbit coupling. The free electrons' damping isn't calculated, but taken as 0.1 eV. The transitions between bands are smeared by 0.1 eV, and their lifetimes, which would smooth peaks and dips, are left out.", "A reflectance is a flat surface's at normal incidence, and the colour is that of its mirror reflection in daylight. They and ε are means over polarisations. The film is free-standing and has that mean ε, and the sunlight is AM1.5G. The sphere is far smaller than the wavelength, and a value for a range is a mean over photon energy. The dip is the lowest clear local minimum from 390 to 750 nm, and its place is only rough.", "The lowest plasmon is taken as the first energy at which ε₁ rises through zero with an ε₂ under 2, or under 5 if that zero is sharp. The strongest peak of energy loss can lie far higher. Over 8 eV ε₁ often grazes zero, so the plasmon can be many eV wide, and another zero could have counted. Its energy hasn't been tested against measurement."], "values": {"unscreened_plasma_energy_of_free_electrons_eV": 4.13, "least_unscreened_plasma_energy_over_polarisations_eV": 3.55, "polarisation_of_plasmon_and_onset": "across c", "lowest_plasmon_eV": 12.14, "interband_onset_eV": null, "reflectance_percent": {"450 nm": 66, "550 nm": 64, "633 nm": 63, "650 nm": 62}, "permittivity_at_633_nm": {"ε1": -3.4, "ε2": 32}, "dip_in_reflectance": {"wavelength_nm": 690, "reflectance_percent": 61}, "interband_ε2": {"0.5 eV": 84, "0.75 eV": 70, "1 eV": 44, "1.25 eV": 32, "1.5 eV": 32, "2 eV": 31, "3 eV": 17, "5 eV": 4.9}, "plasmonic_quality_−ε1/ε2_at_633_nm": 0.11, "colour_CIELAB": {"L*": 84, "a*": 1, "b*": -2, "C*": 2}, "sunlight_absorbed_by_an_opaque_piece_percent": 34, "daylight_through_a_10_nm_film_percent": 15, "width_of_hyperbolic_range_eV": 0.0, "absorption_of_a_small_sphere_in_water_um2_per_um3": {"400 to 700 nm": 10, "700 to 1350 nm": 4.1}, "mean_interband_ε2_from_800_to_2500_nm": 50}, "structure": {"cell": {"a": 4.51, "c": 9.678}, "sites": [["Y", "1a", 0, 0, 0], ["Pt", "1b", 0, 0, 0.5], ["In", "2h", 0.5, 0.5, 0.1401], ["In", "4i", 0, 0.5, 0.3347]], "relaxed_in": "r²SCAN", "starting_structure": "a guess, made by putting other elements into a known structure and scaling its cell"}, "ground_state": {"method": "r²SCAN", "program": "dft", "energy_above_hull_meV_per_atom": 148, "magnetic_order": "none"}, "notes_on_the_results": {"notes": ["The free electrons' plasma energy is 4.13 eV (4.4 across c and 3.6 along c). The plasmon is given for light polarised across c, where the crystal conducts best. That polarisation's ε₁ first rises through zero at 1.32 eV, but with an ε₂ of 32 that is too damped to count as a plasmon. The lowest zero that is sharp, or has little loss, is the plasmon at 12.14 eV.", "For light polarised across c, the ε₂ of the transitions between bands is already over 1 at 0.3 eV, the lowest energy that is looked at, so no onset is given. A clear window, in which it stays under 1 just above the plasmon, is looked for only where the plasmon lies under 5 eV.", "The absorption of a small sphere of it in water has no strong, clear peak between 0.5 and 5 eV, but rises to 103 μm² per μm³ by 5 eV. The sphere's plasmon needs ε₁ near −3.5 and a small ε₂.", "From 1.33 eV to 1.65 eV, ε₁ is negative for one polarisation and positive for another, and that is the widest of several such stretches. But to count as hyperbolic it has to be larger in size than ε₂ in both, and no such range is 0.05 eV wide. Within that stretch it comes nearest at 1.44 eV, where ε is 2.9 + 33i across c and −7.8 + 32i along c."]}, "run_times": {"this_property": ["r²SCAN single point with independent-particle optics (8 atoms, 294 k-points, 147-point k-mesh for the optics, 119 bands, k·p interpolation between the k-points): 59 s on 4 vCPUs (AMD EPYC)."]}}